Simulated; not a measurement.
{"formula": "Eu2BiS4", "space_group": "Pnma", "property": "surface energy and work function", "of": {"face": "(1 0 0)", "terminations": ["Eu, with S at 0.14 Å beneath it as cut", "S, with Eu at 0.73 Å beneath it as cut"]}, "method": {"name": "r²SCAN on a slab", "program": "dft", "known_error": "In our r²SCAN tests on four faces of Fe and Ni, work functions were 0.25 to 1.0 eV too low, and Fe's mean surface energy matched measurement; other magnets' are untested."}, "notes": ["The slab was started in the crystal's magnetic order, and no other was tried at the face.", "The surface stress is rough: in our test on one face of a metal, it went from 0.8 to 1.9 N/m with the mesh and the thickness.", "The moments are sizes, for each element's outermost atoms, however deep those lie. Each is within a sphere whose radius is about 0.4 of its atom's shortest bond, so a change in that bond at the face changes the value by that alone.", "The cut breaks 17.0 Eu–S (2.93 to 3.53 Å) and 1.7 Bi–S (2.65 Å) bonds per nm², for the two new faces together.", "The slab's two sides differ, so its energy and stress are their means, and any pair of numbers is in the order of the terminations.", "The slab is bare and stoichiometric. A learned potential (PET-OMat) chose its cut and starting positions, from which r²SCAN relaxed it, with its middle held. A reconstruction may have been missed, and no other thickness was tried.", "The values leave out spin–orbit coupling.", "The remaining notes are on the crystal's structure and ground state.", "r²SCAN can make the volume of a compound of divalent Eu 5% too small.", "r²SCAN can choose the wrong magnetic order in a metal."], "caution": "The crystal's structure or ground state is in some doubt; see the notes after the results.", "structure": {"cell": {"a": 11.64, "b": 4.043, "c": 14.549}, "sites": [["Eu", "4c", 0.1105, 0.25, 0.0983], ["Eu", "4c", 0.2704, 0.25, 0.3474], ["Bi", "4c", 0.0628, 0.25, 0.6073], ["S", "4c", 0.0197, 0.25, 0.2911], ["S", "4c", 0.06, 0.25, 0.9064], ["S", "4c", 0.2588, 0.25, 0.6997], ["S", "4c", 0.3268, 0.25, 0.9829]], "relaxed_in": "r²SCAN", "starting_structure": "a calculated one from the Materials Project", "slab": {"atoms": 28, "thickness_A": 11.6, "surface_cell": {"a": 4.04, "b": 14.55, "gamma": 90.0}}}, "values": {"mean_surface_energy_J_per_m2": 0.77, "work_function_eV": [4.31, 4.49], "mean_tensile_surface_stress_averaged_over_directions_N_per_m": -0.5, "outer_atoms_move_out_from_slab_middle_A": [{"Eu": -0.41}, {"S": -0.4}], "moment_within_spheres_of_topmost_atoms_μB": [{"Eu": 6.58}, {"Eu": 6.54}], "their_moment_within_spheres_in_the_crystal_μB": [{"Eu": 6.57}, {"Eu": 6.48}]}, "ground_state": {"method": "r²SCAN", "program": "dft", "energy_above_hull_meV_per_atom": 0, "magnetic_order": "ferromagnetic"}, "notes_on_the_results": {"notes": ["Another cut of this face gives 0.69 J/m², as the mean of its two sides.", "The remaining notes are on the crystal's structure and ground state.", "The ground state's Fermi level lies about 0.2 eV below a gap of about 1.2 eV, with 4 holes between them for every 28 atoms. r²SCAN puts europium's filled 4f states too high, which often closes a gap, and then makes its magnetic order unreliable. In that functional the crystal's electrons nearly fill whole bands, so the real one may well be a semiconductor."]}, "run_times": {"this_property": ["The learned potential PET-OMat, first guess at the structure, which DFT may not use (28 atoms): 10 s on 4 vCPUs (AMD EPYC).", "The learned potential PET-OMat, screening and relaxations of candidate slabs, 4 runs: from 47 s (at most 96 atoms, 1 face) to 6.3 min (at most 96 atoms, 12 faces) on 16 vCPUs, summing to 10 min.", "r²SCAN relaxation in a fixed cell, 5 runs (spin-polarised, cell with vacuum): from 81 s (28 atoms, 36 k-points, 5 steps) to 5.9 min (56 atoms, 18 k-points, 5 steps) on 16 vCPUs, summing to 14 min.", "r²SCAN single point, 8 runs (spin-polarised): from 76 s (28 atoms, 70 k-points, cell with vacuum) to 5.2 min (56 atoms, 42 k-points, cell with vacuum) on 16 vCPUs, summing to 21 min.", "Together these used 12 vCPU-hours.", "These runs were for 5 cuts of its faces together."]}}